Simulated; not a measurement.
{"formula": "RaCr(PO4)2", "space_group": "C2/m", "property": "Bader charges", "method": {"name": "r²SCAN+U (U = 1 eV on Cr), with Bader's analysis of the density", "program": "our DFT code", "known_error": "In our tests on over 100 crystals, our DFT code's and VASP's mean charges of an element differed by 0.01 e in the median, and by about 0.3 e at most, in perchlorates, where our DFT code's match a calculation with all the electrons."}, "notes": ["Sites are numbered by element in the order of the structure's list, and are given only where an element's atoms differ by 0.05 e or more.", "A Bader charge is not an oxidation state: in a salt it's usually smaller, and in an alloy it also counts how the atoms share the space.", "Our own script averages the atoms' charges, and gives any maximum of the density on a bond between two like atoms of a non-metal or metalloid to those atoms.", "The values leave out spin–orbit coupling.", "The remaining notes are on the crystal's structure and ground state.", "Nearly all the compounds of Ra from which the hull is built are copies of like elements' compounds, so a missing competing phase is likelier than usual.", "r²SCAN+U can choose the wrong magnetic order, or give one to a crystal that really has none."], "caution": "The crystal's structure or ground state is in some doubt; see the notes after the results.", "values": {"mean_charges_e": {"Ra": 1.75, "Cr": 2.19, "P": 3.88, "O": -1.46}, "charges_of_unlike_sites_e": {"O1": -1.35, "O2": -1.57, "O3": -1.46}, "mean_basin_volumes_Å3": {"Ra": 28.4, "Cr": 6.7, "P": 2.8, "O": 15.1}}, "structure": {"cell": {"a": 8.027, "b": 5.182, "c": 7.932, "beta": 95.85}, "sites": [["Ra", "2a", 0, 0, 0], ["Cr", "2c", 0, 0, 0.5], ["P", "4i", 0.3731, 0, 0.6959], ["O", "4i", 0.2289, 0, 0.5507], ["O", "4i", 0.3192, 0, 0.8736], ["O", "8j", 0.0203, 0.2562, 0.3253]], "relaxed_in": "r²SCAN+U (U = 1 eV on Cr)", "starting_structure": "a guess, made by putting other elements into another crystal's structure, with its cell estimated from like compounds, by learned potentials and a fit to DFT's volumes"}, "ground_state": {"method": "r²SCAN+U", "program": "our DFT code", "energy_above_hull_meV_per_atom": 5, "magnetic_order": "ferromagnetic", "kind_of_order_is_decided_in_this_method": false}, "notes_on_the_results": {"notes": ["The remaining notes are on the crystal's structure and ground state.", "The magnetic order is undecided, since the lowest states are too close to rank with confidence.", "The gap depends on the order: in r²SCAN+U and on the same k-points, another state, with opposed spins and no net moment, has a gap that is 0.08 eV wider.", "In our tests on oxides of tetravalent or pentavalent Cr, so narrow a gap in r²SCAN with a U was typically a quarter of HSE06's. So it may be several times too narrow, though the only one that we could set against measurement was too wide."]}, "run_times": {"this_property": ["Our DFT code, r²SCAN+U single point with Bader charges (12 atoms, 256 k-points, spin-polarised): 25 s on 16 vCPUs (Intel Xeon)."]}}